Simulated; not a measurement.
{"formula": "Cs2PaMo3O12", "space_group": "R-3m", "property": "relaxed structure and formation energy", "method": {"name": "r²SCAN", "program": "dft", "known_error": "On compounds of Pa to Cm in our tests, with or without rVV10, it missed over 50 measured formation enthalpies by 0.07 to 0.08 eV per atom and 147 volumes by 2.2% on average. Its competing phases and elements may have used any of our builds. Put on one zero, their energies agreed within 0.13 meV per atom in nine of ten, but about one magnetic run in fifty ended in another state."}, "notes": ["A learned potential took the relaxation's first steps, and DFT finished it. No distortion of lower symmetry was looked for, except any that an order of spins or orbitals brings, so the crystal may be unstable against one.", "The values with spin–orbit coupling rest on a further run, with no atom moved and the spins started along c. All the others leave it out. With Pa to Cm we haven't tested the coupling's effect on the formation energy against measurement, and it can differ much between functionals and between programs.", "The hull is built from a list of measured and predicted phases of these elements, in the same method. Most of those were relaxed by a learned potential and then loosely by DFT, which in a few left the potential's cell as it was.", "In our tests the cohesive energies of 22 transition metals missed by 0.4 eV per atom on average, and a compound carries its elements' errors in proportion.", "In our tests the cohesive energies of Th to Cm missed by up to 1 eV per atom.", "The states at the Fermi level are averaged over about 0.1 eV.", "A label such as O1 counts that element's sites, in the structure's order.", "The formation energy is relative to bcc Cs, tetragonal Pa, bcc Mo and O₂ molecules.", "Our list of phases has no other structure of this formula, so none was compared.", "Few compounds of Pa have been made, so a missing competing phase is likelier than usual.", "Protactinium has no stable isotope, so this crystal is radioactive.", "Without a U, r²SCAN can turn an insulating oxide or halide with moments into a metal.", "r²SCAN can give a metal moments that are too large, or that the real one lacks, and can choose the wrong order."], "caution": "Some of these results are doubtful; see the notes after them.", "structure": {"cell": {"a": 7.343, "c": 18.945}, "sites": [["Cs", "6c", 0, 0, 0.3824], ["Pa", "3a", 0, 0, 0], ["Mo", "9d", 0.5, 0, 0.5], ["O", "18h", 0.122, 0.878, 0.179], ["O", "18h", 0.1383, 0.8617, 0.933]], "relaxed_in": "r²SCAN", "before_relaxation": {"source": "a calculated one from the Alexandria database", "space_group": "R-3m", "cell": {"a": 7.468, "c": 19.165}, "sites": [["Cs", "6c", 0, 0, 0.383], ["Pa", "3a", 0, 0, 0], ["Mo", "9d", 0.5, 0, 0.5], ["O", "18h", 0.1232, 0.8768, 0.1802], ["O", "18h", 0.1357, 0.8643, 0.9328]]}}, "values": {"formation_energy_eV_per_atom": -2.481, "energy_above_hull_meV_per_atom": 58, "cohesive_energy_eV_per_atom": 5.74, "band_gap_eV": 0.0, "states_at_fermi_level_per_eV_per_atom": 0.33, "unenhanced_sommerfeld_coefficient_mJ_per_K2_per_mol_of_atoms": 0.78, "density_g_per_cm3": 5.5, "volume_Å3_per_atom": 16.38, "magnetic_order": "ferromagnetic", "kind_of_order_is_decided_in_this_method": false, "net_moment_μB_per_formula_unit": 0.99, "formation_energy_with_spin_orbit_eV_per_atom": -2.487, "band_gap_with_spin_orbit_eV": 0.0, "states_at_fermi_level_with_spin_orbit_per_eV_per_atom": 0.35, "dimensions_of_bonding": 3, "is_polar": false, "nearest_neighbours_Å": {"Mo–O": 1.91, "Pa–O": 2.17, "Cs–O": 3.32}, "neighbours": {"Cs": "15 O at 3.32 to 3.70 Å [3 more O at 4.15 Å]", "Pa": "6 O at 2.17 Å [PaO₆ octahedron]", "Mo": "6 O (4 at 1.91 and 2 at 1.92 Å) [MoO₆ octahedron]", "O1": "2 Mo at 1.91 Å (147° apart) and 2 Cs at 3.35 and 3.64 Å", "O2": "1 Mo at 1.92 Å, 1 Pa at 2.17 Å and 3 Cs (1 at 3.32 and 2 at 3.70 Å)"}, "shortest_distances_of_other_pairs_Å": {"Mo–Mo": 3.67, "Pa–Mo": 3.8}, "lowest_mixture_of_other_formulas": [{"formula": "Cs2Mo3O10", "space_group": "C2/c", "share_of_atoms": 0.417, "formation_energy_eV_per_atom": -2.223, "structure_is_from": "the Materials Project"}, {"formula": "Cs2Mo2O7", "space_group": "P2_1/c", "share_of_atoms": 0.306, "formation_energy_eV_per_atom": -2.251}, {"formula": "Pa2O5", "space_group": "R-3m", "share_of_atoms": 0.194, "formation_energy_eV_per_atom": -3.848, "structure_is_from": "our own calculations"}, {"formula": "MoO2", "space_group": "P2_1/c", "share_of_atoms": 0.083, "formation_energy_eV_per_atom": -2.11, "structure_is_from": "the Materials Project"}], "energy_above_that_mixture_meV_per_atom": 58}, "notes_on_the_results": {"notes": ["Through its 6 O, Pa shares corners with 6 Mo. Through its 6 O, Mo shares corners with 2 Pa and 4 Mo (Mo–O–Mo 147°). That count leaves out Cs.", "The magnetic order is undecided, since a rougher run with opposed spins, which are slight within the atomic spheres, ended near or below parallel spins and wasn't followed up.", "Its Fermi level lies about 0.3 eV above a gap of about 1.6 eV, with 1 electron between them for every 18 atoms."]}, "run_times": {"relaxation_and_ground_state": ["The learned potential PET-MAD, first guess at the structure, which DFT may not use (18 atoms): 15 s on 4 vCPUs (AMD EPYC).", "r²SCAN single point, 3 runs (18 atoms): from 11 s (98 k-points, light settings) to 29 s (98 k-points, spin-polarised, light settings) on 4 vCPUs (Intel Xeon), summing to 54 s.", "r²SCAN single point, 8 runs: from 11 s (18 atoms, 128 k-points, spin-polarised, light settings) to 2.0 min (36 atoms, 64 k-points, spin-polarised, light settings) on 16 vCPUs, summing to 5.2 min.", "r²SCAN relaxation, 2 runs (18 atoms): 16 s (7×7×7 k-mesh, 4 steps) and 26 s (5×5×5 k-mesh, spin-polarised, 5 steps) on 16 vCPUs (Intel Xeon).", "r²SCAN single point with band energies, 3 runs (18 atoms, 7×7×7 k-mesh, spin-polarised): from 20 s (bands at 7 k-points) to 34 s (bands at 101 k-points) on 16 vCPUs (Intel Xeon), summing to 76 s.", "r²SCAN single point with density of states (18 atoms, 4×4×4 k-mesh, 8×8×8 k-mesh for the density of states, spin-polarised): 26 s on 16 vCPUs (Intel Xeon).", "r²SCAN+SOC single point with density of states (18 atoms, 4×4×4 k-mesh, 8×8×8 k-mesh for the density of states): 42 s on 16 vCPUs (Intel Xeon).", "Together these used 2.3 vCPU-hours."]}}